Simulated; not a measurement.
{"formula": "NiGe", "space_group": "Pnma", "property": "dilute substitutional solute", "of": {"solute": "Cr"}, "method": {"name": "r²SCAN supercell, relaxed in a fixed cell and corrected for its strain", "program": "dft", "known_error": "In pure non-magnetic metals, plain r²SCAN missed 22 measured heats of solution by 0.13 eV on average and up to 0.5, 32 changes of volume by 0.6 Å³ and up to 3.8, with transition metals' the worst, and 18 bindings with a vacancy by 0.07 eV and up to 0.2, and all three heats at saturation were 0.3 to 0.7 eV too high; no compound was checked."}, "notes": ["One atom of Cr took the place of one of Ni or Ge in a supercell of 64 atoms that repeats every 10.5 Å, and the atoms were relaxed in the fixed cell. Each of two unlike sites was calculated.", "No site between the atoms was calculated. Each relaxation kept its starting symmetry, so a lower form with less would have been missed. Zero-point motion and the entropy of vibrations are left out."], "values": {"replaces": "Ni", "heat_of_solution_from_its_element_eV": 0.51, "chemical_potential_of_the_replaced_atom_for_that_heat_from_its_element_eV": -0.53, "heat_of_solution_at_saturation_eV": 0.66, "change_of_volume_Å3_per_solute_atom": 4.5, "solute_moment_μB": 2.5}, "structure": {"cell": {"a": 5.317, "b": 3.443, "c": 5.807}, "sites": [["Ni", "4c", 0.0049, 0.25, 0.1924], ["Ge", "4c", 0.1906, 0.25, 0.5857]], "relaxed_in": "r²SCAN", "starting_structure": "a measured one from the Crystallography Open Database"}, "ground_state": {"method": "r²SCAN", "program": "dft", "energy_above_hull_meV_per_atom": 0, "magnetic_order": "none"}, "notes_on_the_results": {"notes": ["Its heat of solution on Ni is 0.51 eV, counted from antiferromagnetic bcc Cr (space group Im-3m). That is for the growth of the host that favours the solute most, with a chemical potential, counted from the element at 0 K, of −0.53 eV for Ni, in equilibrium with elemental Ge. It would be 1.24 eV on Ge, in the growth that favours each. At saturation the heat on Ni is 0.66 eV, with chemical potentials, counted from the elements at 0 K, of −0.15 eV for Cr and −0.53 eV for Ni, in equilibrium with elemental Ge and solid CrNiGe (structure by analogy). The higher that is, the less dissolves. r²SCAN puts the magnetic metal Cr too low in energy beside many of its compounds, so a heat that is counted from it may be some tenths of an eV too high, above all where the solute loses its moment.", "Relaxing moves the nearest atoms: 6 Ge by 0.07 Å outwards on average; 2 Ni by 0.01 Å inwards on average. By the cell's stress and the host's bulk modulus, each atom of Cr would swell the crystal by 4.5 Å³, or 34% of a mean atom's volume. The Cr has a moment of 2.52 μB. A real solute's may fluctuate or be screened, which this calculation can't show, and its size and heat depend on it."]}, "run_times": {"this_property": ["Choice of a supercell: 3 s on 16 vCPUs (Intel Xeon).", "r²SCAN single point, 6 runs: from 8 s (8 atoms, 1,536 k-points) to 7.7 min (64 atoms, 192 k-points, spin-polarised) on 16 vCPUs (AMD EPYC), summing to 13 min.", "r²SCAN single point (64 atoms, 192 k-points, spin-polarised): 5.8 min on 32 vCPUs (Intel Xeon).", "r²SCAN relaxation in a fixed cell, 6 runs (64 atoms, 3×3×3 k-mesh): from 77 s (4 steps) to 4.3 min (spin-polarised, 5 steps) on 16 vCPUs (AMD EPYC), summing to 14 min.", "Together these used 10 vCPU-hours.", "Its runs, timed or not, include those on the perfect crystal, but not any shared ones behind its elements' energies and its competing phases."]}}